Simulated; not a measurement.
{"formula": "Rh6PtZn", "space_group": "C2/m", "property": "optical response and colour of a metal", "method": {"name": "r²SCAN", "program": "dft", "known_error": "In our tests on 21 metals, its reflectance near 633 nm missed the measured one by 4 percentage points in the median, but by 19 to 28 in copper, TiN and AuAl₂, and in an earlier test by 38 in VN."}, "notes": ["The spectrum is that of independent particles, without local fields or spin–orbit coupling. The free electrons' damping isn't calculated, but taken as 0.1 eV. The transitions between bands are smeared by 0.1 eV, and their lifetimes, which would smooth peaks and dips, are left out.", "A reflectance is a flat surface's at normal incidence, and the colour is that of its mirror reflection in daylight. They and ε are means over polarisations. The film is free-standing and has that mean ε, and the sunlight is AM1.5G. The sphere is far smaller than the wavelength, and a value for a range is a mean over photon energy.", "The lowest plasmon is taken as the first energy at which ε₁ rises through zero with an ε₂ under 2, or under 5 if that zero is sharp."], "values": {"unscreened_plasma_energy_of_free_electrons_eV": 3.61, "least_unscreened_plasma_energy_over_polarisations_eV": 3.24, "polarisation_of_plasmon_and_onset": "in the direction in which the crystal conducts best", "lowest_plasmon_eV": null, "interband_onset_eV": null, "reflectance_percent": {"450 nm": 74, "550 nm": 78, "633 nm": 80, "650 nm": 80}, "permittivity_at_633_nm": {"ε1": -32, "ε2": 31}, "interband_ε2": {"0.5 eV": 216, "0.75 eV": 161, "1 eV": 120, "1.25 eV": 83, "1.5 eV": 58, "2 eV": 30, "3 eV": 15, "5 eV": 4.6}, "plasmonic_quality_−ε1/ε2_at_633_nm": 1.0, "colour_CIELAB": {"L*": 91, "a*": 0, "b*": 3, "C*": 3}, "sunlight_absorbed_by_an_opaque_piece_percent": 21, "daylight_through_a_10_nm_film_percent": 12, "width_of_hyperbolic_range_eV": 0.0, "absorption_of_a_small_sphere_in_water_um2_per_um3": {"400 to 700 nm": 7.9, "700 to 1350 nm": 1.5}, "mean_interband_ε2_from_800_to_2500_nm": 121}, "structure": {"cell": {"a": 8.504, "b": 3.826, "c": 7.638, "beta": 116.78}, "sites": [["Rh", "4i", 0.2456, 0, 0.8685], ["Rh", "4i", 0.2518, 0, 0.3793], ["Rh", "4i", 0.4995, 0, 0.7497], ["Pt", "2a", 0, 0, 0], ["Zn", "2c", 0, 0, 0.5]], "relaxed_in": "r²SCAN", "starting_structure": "a calculated one from the Alexandria database"}, "ground_state": {"method": "r²SCAN", "program": "dft", "energy_above_hull_meV_per_atom": 51, "magnetic_order": "none"}, "notes_on_the_results": {"notes": ["The free electrons' plasma energy is 3.61 eV (3.8 at 22° from c, 3.7 along b and 3.2 at 49° from a). The plasmon is given for light polarised in the direction in which the crystal conducts best. That polarisation's ε₁ first rises through zero at 8.60 eV, but with an ε₂ of 2.3 that is too damped to count as a plasmon. With such a loss a zero counts only if its width is under a fifth of its energy, and this one's width is 6.42 eV. That polarisation has no plasmon up to 24 eV.", "For light polarised in the direction in which the crystal conducts best, the ε₂ of the transitions between bands is already over 1 at 0.3 eV, the lowest energy that is looked at, so no onset is given.", "At 633 nm, depending on the polarisation, the reflectance runs from 79 to 81%, a contrast of 3 points by the unrounded values.", "The absorption of a small sphere of it in water has no strong, clear peak between 0.5 and 5 eV, but rises to 105 μm² per μm³ by 5 eV. The sphere's plasmon needs ε₁ near −3.5 and a small ε₂.", "From 0.45 eV to 0.61 eV, ε₁ is negative for one polarisation and positive for another, and that is the widest of several such stretches. But to count as hyperbolic it has to be larger in size than ε₂ in both, and no such range is 0.05 eV wide. Within that stretch it comes nearest at 0.55 eV, where ε is −45 + 221i at 7° from c and 2.7 + 194i nearly perpendicular to the bc plane."]}, "run_times": {"this_property": ["r²SCAN single point with independent-particle optics (8 atoms, 540 k-points, 138 bands, k·p interpolation between the k-points): 4.1 min on 4 vCPUs (AMD EPYC)."]}}